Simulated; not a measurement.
{"formula": "La2TiO5", "space_group": "Pnma", "property": "Bader charges", "method": {"name": "r²SCAN, with Bader's analysis of the density", "program": "our DFT code", "known_error": "In our tests on over 100 crystals, our DFT code's and VASP's mean charges of an element differed by 0.01 e in the median, and by about 0.3 e at most, in perchlorates, where our DFT code's match a calculation with all the electrons."}, "notes": ["Sites are numbered by element in the order of the structure's list, and are given only where an element's atoms differ by 0.05 e or more.", "A Bader charge is not an oxidation state: in a salt it's usually smaller, and in an alloy it also counts how the atoms share the space.", "Our own script averages the atoms' charges, and gives any maximum of the density on a bond between two like atoms of a non-metal or metalloid to those atoms.", "The remaining notes are on the crystal's structure and ground state.", "In a wide-gap oxide of Ti, V, Nb, Ta, Mo or W, the gap in r²SCAN is typically 0 to 15% below the measured edge of absorption, by our tests."], "values": {"mean_charges_e": {"La": 2.17, "Ti": 2.26, "O": -1.32}, "charges_of_unlike_sites_e": {"O1": -1.26, "O2": -1.32, "O3": -1.32, "O4": -1.31, "O5": -1.39}, "mean_basin_volumes_Å3": {"La": 18.7, "Ti": 7.9, "O": 15.7}}, "structure": {"cell": {"a": 11.037, "b": 3.929, "c": 11.432}, "sites": [["La", "4c", 0.096, 0.25, 0.2157], ["La", "4c", 0.1364, 0.25, 0.5607], ["Ti", "4c", 0.1934, 0.25, 0.8722], ["O", "4c", 0.0384, 0.25, 0.83], ["O", "4c", 0.2264, 0.25, 0.0337], ["O", "4c", 0.2618, 0.25, 0.3758], ["O", "4c", 0.281, 0.25, 0.7298], ["O", "4c", 0.4915, 0.25, 0.102]], "relaxed_in": "r²SCAN", "starting_structure": "a measured one from the Crystallography Open Database"}, "ground_state": {"method": "r²SCAN", "program": "our DFT code", "energy_above_hull_meV_per_atom": 0, "magnetic_order": "none"}, "run_times": {"this_property": ["Our DFT code, r²SCAN single point with Bader charges (32 atoms, 90 k-points): 18 s on 16 vCPUs (AMD EPYC)."]}}